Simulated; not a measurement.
{"formula": "TaTe5", "space_group": "Cmcm", "property": "one free layer's structure and bands, and the energy to peel it off the crystal", "method": {"name": "r²SCAN+rVV10", "program": "dft", "known_error": "In our tests its exfoliation energies lay within the wide scatter of measurements for three crystals and 35% under the one measurement for a fourth, and of gapless layers only graphene has been compared, whose work function it put 0.3 eV too low."}, "notes": ["The layer's values leave out spin–orbit coupling.", "The shortest contact between the crystal's layers is Te–Te.", "The layer was relaxed with about 14 Å of vacuum between its images, keeping its symmetry, and wasn't tested for distortions or unstable vibrations. Its cell is converged to about 0.3% by its stress, with any steps made between relaxations in fixed cells.", "The space group and the ground state are the bulk crystal's, as are the sizes of the errors in the later notes, though their warnings about the method hold for the layer too."], "structure": {"free_layer": {"layer_group_in_its_standard_setting": "pmmn", "cell": {"a": 3.807, "b": 13.995, "gamma": 90.0}, "columns": ["element", "x", "y", "height_Å"], "atoms": [["Ta", 0.75, 0.25, -0.681], ["Ta", 0.25, 0.75, 0.681], ["Te", 0.25, 0.153, -2.38], ["Te", 0.25, 0.347, -2.38], ["Te", 0.75, 0.75, -1.43], ["Te", 0.25, 0.5678, -0.688], ["Te", 0.25, 0.9322, -0.688], ["Te", 0.75, 0.0678, 0.688], ["Te", 0.75, 0.4322, 0.688], ["Te", 0.25, 0.25, 1.43], ["Te", 0.75, 0.653, 2.38], ["Te", 0.75, 0.847, 2.38]], "relaxed_in": "r²SCAN+rVV10"}, "bulk_crystal": {"cell": {"a": 3.796, "b": 14.282, "c": 13.955}, "sites": [["Ta", "4c", 0, 0.1987, 0.25], ["Te", "4c", 0, 0.8477, 0.25], ["Te", "8f", 0, 0.2984, 0.0669], ["Te", "8f", 0, 0.4165, 0.6501]], "relaxed_in": "r²SCAN+rVV10", "starting_structure": "a calculated one from the Alexandria database"}}, "values": {"exfoliation_energy_meV_per_Å2": 18.1, "exfoliation_energy_meV_per_atom": 80, "layer_band_gap_eV": 0.0, "layer_states_at_fermi_level_per_eV_per_atom": 0.28, "layer_work_function_eV": 4.15, "layer_magnetic_order": "none", "layer_thickness_between_outermost_nuclei_Å": 4.76, "layer_strain_when_freed_percent": 0.3, "layer_spacing_in_the_crystal_Å": 7.14, "shortest_contact_between_layers_Å": 4.11}, "ground_state": {"method": "r²SCAN+rVV10", "program": "dft", "energy_above_hull_meV_per_atom": 67, "magnetic_order": "none"}, "run_times": {"this_property": ["r²SCAN+rVV10 single point, 11 runs (12 atoms): from 16 s (60 k-points, cell with vacuum) to 56 s (600 k-points) on 16 vCPUs (AMD EPYC), summing to 6.2 min.", "r²SCAN+rVV10 relaxation in a fixed cell, 4 runs (12 atoms, 60 k-points, cell with vacuum): from 26 s (6 steps) to 34 s (7 steps) on 16 vCPUs (AMD EPYC), summing to 1.9 min.", "r²SCAN+rVV10 single point with band energies (12 atoms, 60 k-points, bands at 74 k-points, cell with vacuum): 37 s on 16 vCPUs (AMD EPYC).", "Together these used 2.3 vCPU-hours."]}}